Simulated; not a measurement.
{"title": "On BaF₂(111), one Ba atom takes 1 PMe₃", "sort": "ligand addition", "process": "A model of a step in thermal atomic layer etching. Materials and reagents are varied systematically, so this pair needn't be a known or workable etch.", "surface": "BaF₂(111). The reacting atom is one of the top Ba atoms, chosen for its low coordination. It starts with 7 F as neighbours, of which no F is terminal.", "notation": "Each energy is that of its equation's right side less the left, so it's negative where energy is released. What isn't in square brackets is a gas. PMe₃ is trimethylphosphine.", "series": [{"series": "On fluorides and fluorinated surfaces, a metal atom takes 1 PMe₃", "what_changes": "the surface", "here": "BaF₂(111)"}, {"series": "On the (111) face of a fluorite difluoride, a metal atom takes 1 PMe₃", "what_changes": "the compound", "here": "BaF₂"}, {"series": "On BaF₂(111), one Ba atom takes 1 of a neutral base", "what_changes": "the ligand", "here": "PMe₃"}, {"series": "On BaF₂(111), one Ba atom takes one PMe₃ after another", "what_changes": "their number", "here": 1}], "method": {"slab": "The slab was cut from the crystal, at r²SCAN+rVV10's lattice, as a stoichiometric and nonpolar one whose ending the learned potential PET-MAD chose. Both its sides were relaxed in r²SCAN+rVV10 before its lowest atoms were held. For this record DFT relaxed all but the 18 held atoms of the slab's 81 (Ba₂₇F₅₄), in a periodic cell of 13.07 by 13.07 Å at 60° (1.48 nm²) that is 27.5 Å high.", "dft": "Plane-wave PAW DFT in our DFT code, with a cutoff of 570 eV (around which the plane waves fade out), the Γ point alone, Gaussian smearing of 0.02 eV and a dipole correction. Each gas is one molecule in a box, at the same cutoff. Structures were converged on r²SCAN+rVV10's own forces, to 0.03 eV/Å unless a doubt says otherwise, by our optimiser, in which a learned potential only chooses the next point. Each energy is then a single point with a search for lower electronic states, magnetic ones included. The values in HSE06-D3(BJ), rev-vdW-DF2, RPBE and ωB97M-V are such single points on r²SCAN+rVV10's structures, and not those methods' own minima or saddles. RPBE has no dispersion term, so can put a state that dispersion binds, as it does a large adsorbed molecule, far too high.", "search": "Each changed surface was searched with the potential PET-MAD-S 1.6, learned from r²SCAN without spin, with D3(BJ) added, in 144 to 480 relaxations from random starts, short hot dynamics, ligands placed anew and hops of anions. Only forms in which every ligand is whole and bonded to the reacting atom, and no other metal atom has moved by over 1.6 Å, were counted. Those counts include a deeper search, from new starts and with more moves of anions, for the surface without its Ba atom and 2 F. The vacancy was also searched without the limit on moves, which gained 0.1 eV at most. Molecules' shapes and spins were searched with the learned potential OrbMol-v2. DFT relaxed the lowest one or few of each, and its own lowest is given. A lower form may exist.", "crystal": "The bulk crystal is BaF₂ in the space group Fm-3m, relaxed in r²SCAN+rVV10, with a 6×6×6 mesh of k-points."}, "known_errors": ["This sort of step hasn't been checked against measurements on surfaces.", "A search with twice the effort and another seed led DFT to a form of one of the changed surfaces over 0.1 eV lower in 11 of 46 repeated cases (by up to 1.33 eV). Those repeats were made without any deeper search. On halides, slabs with 1.5 to 2.1 times the atoms changed 12 cases' energies by 0.076 eV on average (2.1% of their mean size), and by at most 0.22. VASP, on the same structures and where it found the same total moments, changed 26 cases' energies by 0.035 eV on average (1.3% of their mean size), and by at most 0.18. A finer k-mesh changed 24 cases' energies by 0.007 eV on average (0.2% of their mean size), and by at most 0.08.", "With two or more ligands on the atom, one search alone can miss a far lower form. ", "Molecules and crystals passed our check of the changes between like cases, against measured or tabulated enthalpies, which include the vibrations that these energies lack. r²SCAN+rVV10's mean errors, with their shares of the enthalpies' mean size, were 0.17 eV (5%) for 19 sublimations of halides, 0.10 eV (9%) for 13 gaseous dimers and adducts, 0.31 eV (33%) for 9 gas reactions that each exchange two to four F for Cl (half of it from InF₃ alone) and 0.33 eV (35%) for 4 reactions that form gaseous acetylacetonates. In the first two groups its values mostly lie above the enthalpies. On r²SCAN+rVV10's structures the four shares were 4, 8, 50 and 52% in HSE06-D3(BJ); 11, 10, 39 and 46% in rev-vdW-DF2; 43, 42, 41 and 53% in RPBE; 4, 5, 35 and 24% in ωB97M-V.", "Energies are electronic ones, extrapolated to no smearing, with no zero-point, thermal or entropy terms and no spin–orbit coupling. They hold for this slab and coverage, and the slab's size wasn't varied for this case.", "These are differences between minima. No barrier was calculated, nor any decomposition of the ligands, and each gas is the one written molecule, though some would condense or form larger ones."], "values": [{"quantity": "energy to take up the last ligand", "definition": "[the starting surface] + PMe₃ → [the surface with 1 PMe₃ on its Ba atom]", "eV": {"r²SCAN+rVV10": -0.58, "HSE06-D3(BJ)": -0.66, "rev-vdW-DF2": -0.46, "RPBE": 0.24, "ωB97M-V": -0.59}, "agreement": "The 4 methods with dispersion agree on the sign, and span 0.20 eV, or 34% of r²SCAN+rVV10's value. RPBE, without dispersion, has the opposite sign to r²SCAN+rVV10."}, {"quantity": "energy for the atom to leave with its ligands", "definition": "[the surface with 1 PMe₃ on its Ba atom] → [the surface without its Ba atom and 2 F] + BaF₂(PMe₃)", "eV": {"r²SCAN+rVV10": 5.92, "HSE06-D3(BJ)": 5.89, "rev-vdW-DF2": 5.38, "RPBE": 3.71, "ωB97M-V": 6.17}, "agreement": "The 4 methods with dispersion agree on the sign, and span 0.79 eV, or 13% of r²SCAN+rVV10's value. RPBE, without dispersion, has the same sign as r²SCAN+rVV10."}, {"quantity": "energy for the atom to leave as its plain halide", "definition": "[the starting surface] → [the surface without its Ba atom and 2 F] + BaF₂", "eV": {"r²SCAN+rVV10": 5.99, "HSE06-D3(BJ)": 5.87, "rev-vdW-DF2": 5.5, "RPBE": 4.29, "ωB97M-V": 6.19}, "agreement": "The 4 methods with dispersion agree on the sign, and span 0.69 eV, or 12% of r²SCAN+rVV10's value. RPBE, without dispersion, has the same sign as r²SCAN+rVV10."}, {"quantity": "energy of the whole removal from this site", "definition": "[the starting surface] + PMe₃ → [the surface without its Ba atom and 2 F] + BaF₂(PMe₃)", "eV": {"r²SCAN+rVV10": 5.34, "HSE06-D3(BJ)": 5.24, "rev-vdW-DF2": 4.92, "RPBE": 3.96, "ωB97M-V": 5.58}, "agreement": "The 4 methods with dispersion agree on the sign, and span 0.66 eV, or 12% of r²SCAN+rVV10's value. RPBE, without dispersion, has the same sign as r²SCAN+rVV10."}, {"quantity": "energy of the whole removal from the bulk crystal", "definition": "[one Ba atom's share of the bulk crystal] + PMe₃ → BaF₂(PMe₃)", "eV": {"r²SCAN+rVV10": 3.4, "HSE06-D3(BJ)": 3.39, "rev-vdW-DF2": 3.11, "RPBE": 2.45, "ωB97M-V": 3.54}, "agreement": "The 4 methods with dispersion agree on the sign, and span 0.43 eV, or 13% of r²SCAN+rVV10's value. RPBE, without dispersion, has the same sign as r²SCAN+rVV10."}], "states": {"about": "All of these are r²SCAN+rVV10's, unless a key names another method. An atom's number is its place in the cell, and a bonded neighbour is any atom within about 1.3 times the sum of the covalent radii. A slab's gap and edges are those of the whole thin slab at its k-points, surface states and underside included, so they aren't the material's own. Where a molecule has no bound empty level, its LUMO is a state of its box. The dipole is the whole cell's, and is positive where its positive end is on top. Numbers differ from state to state. Positions are those of the reacting atom, its ligands and their bonded neighbours, or of the atoms around a vacancy, with the vacuum along +z.", "each": [{"state": "the starting surface", "formula": "Ba₂₇F₅₄", "bonded_neighbours_Å": {"Ba26": "F46 2.64, F64 2.64, F66 2.64, F72 2.64, F37 2.67, F51 2.67, F59 2.68"}, "bonds_that_tie_it_to_the_surface_Å": {"Ba26": [2.64, 2.64, 2.64, 2.64, 2.67, 2.67, 2.68]}, "bader_charges_e": {"Ba26": 1.72}, "gap_eV": {"r²SCAN+rVV10": 6.94, "HSE06-D3(BJ)": 7.97}, "band_edges_from_the_vacuum_eV": {"r²SCAN+rVV10": {"highest_filled": -7.68, "lowest_empty": -0.74}, "HSE06-D3(BJ)": {"highest_filled": -8.71, "lowest_empty": -0.74}}, "dipole_e_Å": 0.0, "positions_Å": "Ba26 4.36 7.55 13.90; F37 2.18 8.80 12.99; F46 4.36 7.55 11.26; F51 6.54 8.80 12.99; F59 4.36 5.03 12.99; F64 4.36 10.06 14.69; F66 2.18 6.29 14.70; F72 6.53 6.29 14.69"}, {"state": "the surface with 1 PMe₃ on its Ba atom", "formula": "Ba₂₇PC₃H₉F₅₄", "other_starts_relaxed_by_dft_lie_higher_by_eV": [0.09], "bonded_neighbours_Å": {"Ba26": "F46 2.65, F72 2.66, F37 2.67, F64 2.67, F66 2.67, F51 2.68, F59 2.68, P82 3.63"}, "bonds_that_tie_it_to_the_surface_Å": {"Ba26": [2.65, 2.66, 2.67, 2.67, 2.67, 2.68, 2.68]}, "ligands'_bonds_to_metal_atoms_Å": ["PMe₃: P82–Ba22 3.63, P82–Ba24 3.64, P82–Ba26 3.63"], "rise_from_its_starting_place_Å": 0.01, "bader_charges_e": {"Ba26": 1.71, "P82": 1.63, "sum over the ligands": 0.04}, "gap_eV": {"r²SCAN+rVV10": 4.85, "HSE06-D3(BJ)": 5.32}, "band_edges_from_the_vacuum_eV": {"r²SCAN+rVV10": {"highest_filled": -5.4, "lowest_empty": -0.54}, "HSE06-D3(BJ)": {"highest_filled": -5.95, "lowest_empty": -0.63}}, "dipole_e_Å": 0.24, "positions_Å": "Ba22 0.03 7.56 13.91; Ba24 2.18 11.29 13.91; Ba26 4.33 7.56 13.91; F37 2.18 8.80 12.94; F46 4.35 7.55 11.26; F51 6.53 8.80 13.00; F59 4.36 5.04 13.00; F64 4.42 10.10 14.74; F66 2.18 6.21 14.74; F72 6.52 6.30 14.72; P82 2.18 8.80 16.56; C83 3.60 7.98 17.40; C84 2.18 10.42 17.42; C85 0.77 7.98 17.41; H86 4.53 8.47 17.10; H87 3.64 6.93 17.10; H88 3.52 8.02 18.49; H89 2.18 10.32 18.51; H90 1.29 10.98 17.12; H91 3.07 10.99 17.12; H92 0.86 8.02 18.50; H93 0.73 6.93 17.10; H94 -0.16 8.47 17.12"}, {"state": "PMe₃", "formula": "PC₃H₉", "bader_charges_e": {"P1": 1.6}}, {"state": "the surface without its Ba atom and 2 F", "formula": "Ba₂₆F₅₂", "other_starts_relaxed_by_dft_lie_higher_by_eV": [0.3, 0.53], "bonded_neighbours_Å": {"F36": "Ba22 2.51, Ba24 2.61, Ba5 2.62", "F50": "Ba20 2.52, Ba26 2.61, Ba12 2.62", "F58": "Ba25 2.57, Ba19 2.57, Ba16 2.67", "F45": "Ba16 2.54, Ba5 2.54, Ba12 2.54", "F62": "Ba24 2.49, Ba26 2.49", "Ba22": "F36 2.51, F52 2.56, F28 2.57, F65 2.59, F43 2.64, F67 2.64", "Ba20": "F50 2.52, F52 2.55, F51 2.57, F64 2.59, F69 2.64, F67 2.64", "Ba25": "F56 2.52, F61 2.56, F58 2.57, F63 2.59, F66 2.63, F43 2.64"}, "gap_eV": {"r²SCAN+rVV10": 5.94, "HSE06-D3(BJ)": 6.9}, "dipole_e_Å": 0.22, "positions_Å": "Ba20 8.79 7.68 13.81; Ba22 13.00 7.68 13.81; Ba25 15.29 3.61 13.82; F36 15.06 8.87 12.99; F45 17.43 7.53 10.93; F50 6.73 8.87 12.99; F58 17.43 4.80 13.03; F62 17.43 10.73 15.13"}, {"state": "BaF₂(PMe₃)", "formula": "BaPC₃H₉F₂", "bonded_neighbours_Å": {"Ba1": "F3 2.23, F2 2.25, P4 3.28"}, "bader_charges_e": {"Ba1": 1.59, "F2": -0.82, "F3": -0.82, "P4": 1.59}, "homo_lumo_gap_eV": {"r²SCAN+rVV10": 5.02, "HSE06-D3(BJ)": 5.17}, "positions_Å": "Ba1 7.63 7.56 7.66; F2 6.03 9.13 7.55; F3 8.19 7.04 9.75; P4 8.79 10.57 8.24; C5 7.90 10.57 9.84; C6 10.34 11.44 8.68; C7 7.87 11.86 7.33; H8 7.91 11.56 10.30; H9 8.36 9.84 10.51; H10 6.87 10.26 9.65; H11 10.14 12.40 9.16; H12 10.94 11.62 7.78; H13 10.93 10.82 9.36; H14 8.35 12.08 6.38; H15 6.87 11.47 7.13; H16 7.80 12.79 7.91"}, {"state": "BaF₂", "formula": "BaF₂", "bonded_neighbours_Å": {"Ba1": "F3 2.21, F2 2.21"}, "bader_charges_e": {"Ba1": 1.63, "F3": -0.81}}]}, "run_times": ["r²SCAN+rVV10 relaxation in our DFT code, with the learned potential PET-MAD choosing the steps, 9 runs (78 to 94 atoms): 27 to 71 s each on 16 vCPUs (AMD EPYC).", "r²SCAN+rVV10 single point in our DFT code, with a search for lower electronic states, 9 runs (78 to 94 atoms): 38 to 115 s each on 16 vCPUs (AMD EPYC, Intel Xeon 6975P-C).", "search for low forms with the learned potential PET-MAD and D3(BJ), 5 runs (78 to 94 atoms): 840 to 1,252 s each on 16 vCPUs (AMD EPYC, Intel Xeon).", "search for low forms with the learned potential PET-MAD and D3(BJ) (81 atoms): 1,353 s on 32 vCPUs (AMD EPYC).", "rev-vdW-DF2 single point in our DFT code, with a search for lower electronic states, 4 runs (78 to 94 atoms): 28 to 80 s each on 16 vCPUs (AMD EPYC, Intel Xeon).", "RPBE single point in our DFT code, with a search for lower electronic states, 4 runs (78 to 94 atoms): 19 to 55 s each on 16 vCPUs (AMD EPYC, Intel Xeon 6975P-C).", "HSE06-D3(BJ) single point in our DFT code, with a search for lower electronic states, 2 runs (78 to 81 atoms): 11 to 14 s each on one H200.", "ωB97M-V single point in our DFT code, with a search for lower electronic states, 3 runs (78 to 81 atoms): 24 to 29 s each on one H200.", "HSE06-D3(BJ) single point in our DFT code, with a search for lower electronic states, 2 runs (78 to 94 atoms): 15 to 16 s each on one H100.", "ωB97M-V single point in our DFT code, with a search for lower electronic states (94 atoms): 35 s on one H100.", "search for a molecule's low forms with the learned potential OrbMol-v2, 3 runs (3 to 16 atoms): 9 to 75 s each on 8 vCPUs (AMD EPYC).", "r²SCAN+rVV10 relaxation of a molecule in our DFT code, with the learned potential OrbMol-v2 choosing the steps, 3 runs (3 to 16 atoms): 15 to 100 s each on 16 vCPUs (AMD EPYC, Intel Xeon).", "r²SCAN+rVV10 single point of a molecule in our DFT code, with a search for lower electronic states, 3 runs (3 to 16 atoms): 32 to 102 s each on 8 vCPUs (AMD EPYC).", "rev-vdW-DF2 single point of a molecule in our DFT code, with a search for lower electronic states, 3 runs (3 to 16 atoms): 19 to 69 s each on 8 vCPUs (AMD EPYC).", "RPBE single point of a molecule in our DFT code, with a search for lower electronic states, 3 runs (3 to 16 atoms): 9 to 45 s each on 8 vCPUs (AMD EPYC).", "HSE06-D3(BJ) single point of a molecule in our DFT code, with a search for lower electronic states, 2 runs (3 to 13 atoms): 23 to 32 s each on 8 vCPUs (AMD EPYC).", "ωB97M-V single point of a molecule in our DFT code, with a search for lower electronic states, 2 runs (3 to 13 atoms): 58 to 83 s each on 8 vCPUs (AMD EPYC).", "HSE06-D3(BJ) single point of a molecule in our DFT code, with a search for lower electronic states (16 atoms): 13 s on one H100.", "ωB97M-V single point of a molecule in our DFT code, with a search for lower electronic states (16 atoms): 20 s on one H100.", "r²SCAN+rVV10 single point of the bulk crystal in our DFT code, with a search for lower electronic states (3 atoms): 4 s on 16 vCPUs (AMD EPYC).", "rev-vdW-DF2 single point of the bulk crystal in our DFT code, with a search for lower electronic states (3 atoms): 3 s on 16 vCPUs (AMD EPYC).", "RPBE single point of the bulk crystal in our DFT code, with a search for lower electronic states (3 atoms): 4 s on 16 vCPUs (AMD EPYC).", "HSE06-D3(BJ) single point of the bulk crystal in our DFT code, with a search for lower electronic states (3 atoms): 32 s on 16 vCPUs (AMD EPYC).", "ωB97M-V single point of the bulk crystal in our DFT code, with a search for lower electronic states (3 atoms): 19 s on one H200."]}